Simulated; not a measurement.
{"formula": "InTiTe2", "space_group": "P-3m1", "property": "optical response and colour of a metal", "method": {"name": "r²SCAN+rVV10", "program": "dft", "known_error": "In our tests on 21 metals, its reflectance near 633 nm missed the measured one by 4 percentage points in the median, but by 19 to 28 in copper, TiN and AuAl₂, and in an earlier test by 38 in VN."}, "notes": ["The spectrum is that of independent particles, without local fields or spin–orbit coupling. The free electrons' damping isn't calculated, but taken as 0.1 eV. The transitions between bands are smeared by 0.1 eV, and their lifetimes, which would smooth peaks and dips, are left out.", "A reflectance is a flat surface's at normal incidence, and the colour is that of its mirror reflection in daylight. They and ε are means over polarisations. The film is free-standing and has that mean ε, and the sunlight is AM1.5G. The sphere is far smaller than the wavelength, and a value for a range is a mean over photon energy. The dip is the lowest clear local minimum from 390 to 750 nm, and its place is only rough.", "These are the figures of the magnetic order that is given, and can change much with that order. The plasma energy and colour can be far off if the moments are false.", "The lowest plasmon is taken as the first energy at which ε₁ rises through zero with an ε₂ under 2, or under 5 if that zero is sharp. The strongest peak of energy loss can lie far higher. Over 8 eV ε₁ often grazes zero, so the plasmon can be many eV wide, and another zero could have counted. Its energy hasn't been tested against measurement.", "The remaining notes are on the crystal's structure and ground state.", "r²SCAN+rVV10 can give a metal moments that are too large, or that the real one lacks, and can choose the wrong order."], "caution": "The crystal's structure or ground state is in some doubt; see the notes after the results.", "structure": {"cell": {"a": 3.925, "c": 8.34}, "sites": [["In", "1a", 0, 0, 0], ["Ti", "1b", 0, 0, 0.5], ["Te", "2d", "1/3", "2/3", 0.3016]], "relaxed_in": "r²SCAN+rVV10", "starting_structure": "a calculated one from the Alexandria database"}, "values": {"unscreened_plasma_energy_of_free_electrons_eV": 2.63, "least_unscreened_plasma_energy_over_polarisations_eV": 2.47, "polarisation_of_plasmon_and_onset": "along c", "lowest_plasmon_eV": 15.23, "interband_onset_eV": null, "reflectance_percent": {"450 nm": 42, "550 nm": 36, "633 nm": 40, "650 nm": 40}, "permittivity_at_633_nm": {"ε1": 9.0, "ε2": 12}, "dip_in_reflectance": {"wavelength_nm": 560, "reflectance_percent": 36}, "interband_ε2": {"0.5 eV": 39, "0.75 eV": 14, "1 eV": 6.8, "1.25 eV": 7.5, "1.5 eV": 8.2, "2 eV": 12, "3 eV": 15, "5 eV": 8.2}, "colour_CIELAB": {"L*": 68, "a*": 3, "b*": -5, "C*": 6}, "sunlight_absorbed_by_an_opaque_piece_percent": 59, "daylight_through_a_10_nm_film_percent": 37, "width_of_hyperbolic_range_eV": 0.0, "absorption_of_a_small_sphere_in_water_um2_per_um3": {"400 to 700 nm": 10, "700 to 1350 nm": 6.8}, "mean_interband_ε2_from_800_to_2500_nm": 12}, "ground_state": {"method": "r²SCAN+rVV10", "program": "dft", "energy_above_hull_meV_per_atom": 80, "magnetic_order": "ferromagnetic", "kind_of_order_is_decided_in_this_method": false}, "notes_on_the_results": {"notes": ["The free electrons' plasma energy is 2.63 eV (2.5 across c and 2.9 along c). The plasmon is given for light polarised along c, where the crystal conducts best. That polarisation's ε₁ first rises through zero at 0.68 eV, but with an ε₂ of 9.5 that is too damped to count as a plasmon. The lowest zero that is sharp, or has little loss, is the plasmon at 15.23 eV.", "Up to 8 eV, the mean ε₂ of the transitions between bands has a local peak of 18 at 3.4 eV. For light polarised along c, the ε₂ of the transitions between bands is already over 1 at 0.3 eV, the lowest energy that is looked at, so no onset is given. A clear window, in which it stays under 1 just above the plasmon, is looked for only where the plasmon lies under 5 eV.", "At 633 nm, depending on the polarisation, it reflects 39% across c and 42% along c, a contrast of 3 points.", "Between 0.5 and 5 eV, a small sphere of it in water absorbs with its most prominent peak at 1.02 eV, where its cross-section for each volume is 11 μm² per μm³ and ε is −2.1 + 7.0i for the polarisation that absorbs most. By 5 eV that cross-section has risen further, to 64. The sphere's plasmon needs ε₁ near −3.5 and a small ε₂.", "From 0.69 eV to 1.06 eV, ε₁ is negative for one polarisation and positive for another, and that is the widest of several such stretches. But to count as hyperbolic it has to be larger in size than ε₂ in both, and no such range is 0.05 eV wide. Within that stretch it comes nearest at 0.87 eV, where ε is −10 + 11i across c and 6.9 + 7.8i along c.", "The remaining notes are on the crystal's structure and ground state.", "The magnetic order is undecided, since the lowest states are too close to rank with confidence."]}, "run_times": {"this_property": ["r²SCAN+rVV10 single point with independent-particle optics (4 atoms, 2,312 k-points, 66 bands, k·p interpolation between the k-points, spin-polarised): 33 s on 16 vCPUs (AMD EPYC)."]}}